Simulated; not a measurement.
{"formula": "MgRuO4", "space_group": "Pnc2", "property": "Bader charges", "method": {"name": "r²SCAN, with Bader's analysis of the density", "program": "our DFT code", "known_error": "In our tests on over 100 crystals, our DFT code's and VASP's mean charges of an element differed by 0.01 e in the median, and by about 0.3 e at most, in perchlorates, where our DFT code's match a calculation with all the electrons."}, "notes": ["A Bader charge is not an oxidation state: in a salt it's usually smaller, and in an alloy it also counts how the atoms share the space.", "Our own script averages the atoms' charges, and gives any maximum of the density on a bond between two like atoms of a non-metal or metalloid to those atoms.", "Electrons between the atoms, as in an electride, count as an atom's unless the density has a maximum there.", "The remaining notes are on the crystal's structure and ground state.", "Without a U, r²SCAN can turn an insulating oxide or halide with moments into a metal.", "r²SCAN can give a metal moments that are too large, or that the real one lacks, and can choose the wrong order."], "caution": "The crystal's structure or ground state is in some doubt; see the notes after the results.", "values": {"mean_charges_e": {"Mg": 1.77, "Ru": 2.27, "O": -1.01}, "mean_basin_volumes_Å3": {"Mg": 4.6, "Ru": 9.3, "O": 12.3}}, "structure": {"cell": {"a": 5.055, "b": 4.494, "c": 5.57}, "sites": [["Mg", "2a", 0, 0, 0], ["Ru", "2b", 0.5, 0, 0.3114], ["O", "4c", 0.1896, 0.2097, 0.2848], ["O", "4c", 0.3478, 0.744, 0.5444]], "relaxed_in": "r²SCAN", "starting_structure": "a calculated one from the Alexandria database"}, "ground_state": {"method": "r²SCAN", "program": "our DFT code", "energy_above_hull_meV_per_atom": 76, "magnetic_order": "antiferromagnetic"}, "notes_on_the_results": {"notes": ["The remaining notes are on the crystal's structure and ground state.", "The ground state leaves out spin–orbit coupling, which is strong on Ru, and can change or remove the moments, and with them the order and any gap."]}, "run_times": {"this_property": ["Our DFT code, r²SCAN single point with Bader charges (12 atoms, 672 k-points, spin-polarised): 89 s on 16 vCPUs (AMD EPYC)."]}}